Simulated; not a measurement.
{"formula": "CsCeThTe6", "space_group": "Amm2", "property": "magnetic ground state among collinear orders", "method": {"name": "r²SCAN+rVV10", "program": "dft", "known_error": "On compounds of Ce, Yb and the actinides in our tests, it told rightly whether a magnet has a net moment or is an antiferromagnet in 29 of 41, and gave moments to 30 of 43 that have no magnetic order. Its competing phases and elements may have used any of our builds. Put on one zero, their energies agreed within 0.13 meV per atom in nine of ten, but about one magnetic run in fifty ended in another state."}, "notes": ["The moments are spins alone, and a site's is that within a sphere whose radius is about 0.4 of its atom's shortest bond.", "A label such as Te3 counts that element's sites, in the structure's order.", "The polarisation is averaged over about 0.1 eV.", "r²SCAN leaves the 4f electron of trivalent Ce at the Fermi level, which can make an insulator a metal. A partly filled 4f shell has several states in r²SCAN, and a calculation can end in one that is up to 0.1 eV per atom above the lowest.", "r²SCAN+rVV10 can give a metal moments that are too large, or that the real one lacks, and can choose the wrong order.", "The moment on Ce is the spin alone, without the orbital moment, which opposes the spin and is usually larger."], "caution": "Some of these results are doubtful; see the notes after them.", "values": {"magnetic_order": "ferromagnetic", "kind_of_order_is_decided_in_this_method": false, "net_moment_μB_per_formula_unit": 0.5, "magnetisation_T": 0.017, "site_moments_μB": {"Ce": 0.66, "Te3": -0.03}, "spin_polarisation_at_fermi_level_percent": 75, "with_spin_orbit": {"sizes_of_spin_moments_μB": {"Ce": 0.74}, "net_spin_moment_μB_per_formula_unit": 0.52}, "without_it_on_the_same_k_points": {"sizes_of_spin_moments_μB": {"Ce": 0.77}, "net_spin_moment_μB_per_formula_unit": 1.0}, "list_of_orders": [{"order": "spins opposed in all of the Ce–Ce pairs at 4.43 Å, half at 6.06 Å and half at 12.84 Å", "energy_meV_per_magnetic_atom": -2.3}, {"order": "spins opposed in none of the Ce–Ce pairs at 4.43 Å, all at 6.06 Å and none at 12.84 Å (0.5 μB on Ce)", "energy_meV_per_magnetic_atom": -0.6}, {"order": "spins opposed in none of the Ce–Ce pairs at 4.43 Å, all at 6.06 Å and all at 12.84 Å (0.5 μB on Ce)", "energy_meV_per_magnetic_atom": -0.6}, {"order": "spins opposed in none of the Ce–Ce pairs at 4.43 Å, all at 6.06 Å and half at 12.84 Å (0.5 μB on Ce)", "energy_meV_per_magnetic_atom": -0.6}, {"order": "parallel spins (0.5 μB on Ce)", "energy_meV_per_magnetic_atom": 0}]}, "structure": {"cell": {"a": 6.065, "b": 4.47, "c": 25.22}, "sites": [["Cs", "2a", 0, 0, 0], ["Ce", "2a", 0, 0, 0.1845], ["Th", "2b", 0.5, 0, 0.8169], ["Te", "2a", 0, 0, 0.7744], ["Te", "2b", 0.5, 0, 0.2284], ["Te", "4c", 0.245, 0, 0.6125], ["Te", "4c", 0.2583, 0, 0.3903]], "relaxed_in": "r²SCAN+rVV10", "starting_structure": "a calculated one, made by putting other elements into a structure from the Materials Project or the Crystallography Open Database and relaxing it with the learned potential PET-OMat"}, "ground_state": {"method": "r²SCAN+rVV10", "program": "dft", "energy_above_hull_meV_per_atom": 20}, "notes_on_the_results": {"notes": ["The values with spin–orbit coupling rest on a further run, with no atom moved and the spins started along c. All the others leave it out. A small change in Ce's spin doesn't show that the coupling matters little. ", "By their coarse meshes of k-points, the list's energies can be several meV off.", "The magnetic order is undecided, since an order that lay near or below parallel spins in rougher runs has no final run on this structure. The values are for the lowest that has one.", "This is the lowest state found from ten collinear starts. The list's distances and energies, per Ce, are from rougher runs with fewer k-points, on the structure to which parallel spins first relaxed. With the two compared states relaxed and with the full k-points, the best other state lies 5.2 meV per Ce higher. The list leaves out further states, from 0.0 up.", "Parallel spins gain 8.9 meV per Ce by a distortion that changes the crystal's symmetry, to which an opposed order led. Much of that gain may come from another filling of the f orbitals, and not from the atoms' moves.", "Another order, which lay 0.6 meV per Ce below parallel spins in the rougher runs, has no final run on this state's structure. So their lead may be smaller."]}}